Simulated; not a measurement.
{"formula": "Cr4Se3S3", "space_group": "R3", "property": "orbital make-up of the electronic states", "method": {"name": "r²SCAN, with Löwdin's projections of the states", "program": "our DFT code", "known_error": "In our tests on 61 crystals, our DFT code and VASP agreed within 0.05 eV on a centre and 1 point on a share nine times in ten, but another choice of orbitals often changes a share by 10 to 60% of itself, and typically moves a centre by 0.1 eV, or by 0.3 for an early metal's d and 0.7 for a metal's p."}, "notes": ["Our DFT code projects the states on free atoms' orbitals, made orthogonal by Löwdin's method, and our own script averages over energy, so counts and shares are approximate.", "A shell's centre is the mean energy of the middle 80% of its filled states, over all its element's atoms, and its marks are the means around their 10% and 90% points. Its count includes its share of the bonds, so a formally empty shell has one too.", "Energies are from the valence-band top, and states are counted down to −17 eV. A shell may have gaps between its marks, so its centre is a mean and needn't be a level. Weight in a distant band can pull a mark far out, and the centre too.", "The shares of the highest filled and the lowest empty state are means over any states that are degenerate with them. Those within 0.3 eV can differ, since a flatter band nearby can outweigh that state.", "The rest of the states lies in shells that aren't named, such as most elements' outer s, or in no orbital, as between the atoms. Most metals' empty p shells aren't projected on, so their neighbours' counts and shares take in part of that weight.", "These states are calculated without spin–orbit coupling, which would split Se 4p.", "The remaining notes are on the crystal's structure and ground state.", "r²SCAN can choose the wrong magnetic order, or give one to a crystal that really has none."], "caution": "The crystal's structure or ground state is in some doubt; see the notes after the results.", "structure": {"cell": {"a": 6.117, "c": 17.286}, "sites": [["Cr", "3a", 0, 0, -0.0104], ["Cr", "3a", 0, 0, 0.1542], ["Cr", "3a", 0, 0, 0.3385], ["Cr", "3a", 0, 0, 0.6667], ["Se", "9b", 0.0042, 0.6576, 0.9127], ["S", "9b", 0.0166, 0.345, 0.7394]], "relaxed_in": "r²SCAN", "starting_structure": "a calculated one from the Materials Project"}, "values": {"filled_shells": {"Cr 3d": {"electrons_per_atom": 4.7, "centre_eV": -2.37, "lower_mark_eV": -5.3, "upper_mark_eV": -0.9}, "Se 4p": {"electrons_per_atom": 4.6, "centre_eV": -2.93, "lower_mark_eV": -5.1, "upper_mark_eV": -0.8}, "S 3p": {"electrons_per_atom": 4.7, "centre_eV": -3.35, "lower_mark_eV": -5.3, "upper_mark_eV": -1.0}}, "shares_within_0.3_eV_of_the_valence_band_top_percent": {"Se 4p": 42, "S 3p": 34, "Cr 3d": 21, "the rest": 3}, "shares_within_0.3_eV_of_the_conduction_band_bottom_percent": {"Cr 3d": 67, "Se 4p": 13, "S 3p": 11, "the rest": 9}, "shares_of_the_highest_filled_state_percent": {"Se 4p": 55, "S 3p": 39, "Cr 3d": 4, "the rest": 1}, "shares_of_the_lowest_empty_state_percent": {"Cr 3d": 72, "Se 4p": 11, "S 3p": 7, "the rest": 10}}, "ground_state": {"method": "r²SCAN", "program": "our DFT code", "energy_above_hull_meV_per_atom": 11, "magnetic_order": "antiferromagnetic"}, "notes_on_the_results": {"notes": ["The remaining notes are on the crystal's structure and ground state.", "Against the structure on which the magnetic orders were first compared, the lowest one's relaxation shifts atoms by up to 0.06 Å.", "Without a U, the gap in r²SCAN of a compound with moments on an open d shell can be several times too narrow."]}, "run_times": {"this_property": ["Our DFT code, r²SCAN single point with density of states (20 atoms, 6×6×6 k-mesh, 11×11×11 k-mesh for the density of states, spin-polarised): 4.8 min on 16 vCPUs (AMD EPYC)."]}}